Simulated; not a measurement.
{"formula": "La(SeH)2Cl", "space_group": "P2_1/m", "property": "electric field gradients and quadrupole couplings", "method": {"name": "r²SCAN", "program": "dft", "known_error": "In our tests on 74 crystals, 83 quadrupole couplings of various elements lay typically 10% from the measured ones, and within 25% four times in five, though small ones can be far off."}, "notes": ["The gradients are for atoms at rest. Vzz is the tensor's principal value of largest size. A coupling is the size of eQVzz/h, for the isotope's tabulated quadrupole moment Q (Stone, IAEA, INDC(NDS)-0833, 2021). A site's number counts its element's sites in the structure's order.", "Our tests had no ²H.", "The remaining notes are on the crystal's structure and ground state.", "The gap in r²SCAN is typically 20 to 30% too narrow, by our tests."], "structure": {"cell": {"a": 7.954, "b": 4.524, "c": 8.013, "beta": 115.88}, "sites": [["La", "2e", 0.1592, 0.25, 0.3387], ["H", "2e", 0.2754, 0.25, 0.8877], ["H", "2e", 0.592, 0.25, 0.8718], ["Se", "2e", 0.1058, 0.25, 0.9169], ["Se", "2e", 0.5766, 0.25, 0.683], ["Cl", "2e", 0.8203, 0.25, 0.4086]], "relaxed_in": "r²SCAN", "starting_structure": "a calculated one, made by putting other elements into a structure from the Materials Project or the Crystallography Open Database and relaxing it with the learned potential PET-OMat"}, "values": {"sites": {"La": {"Vzz_1e21_V_per_m2": 3.5, "asymmetry": 0.66, "isotope": "139La", "quadrupole_coupling_size_MHz": 17.4, "highest_NQR_line_MHz": 3.56}, "H1": {"Vzz_1e21_V_per_m2": 1.77, "asymmetry": 0.02, "isotope": "2H", "quadrupole_coupling_size_MHz": 0.122, "highest_NQR_line_MHz": 0.092}, "H2": {"Vzz_1e21_V_per_m2": 1.78, "asymmetry": 0.02, "isotope": "2H", "quadrupole_coupling_size_MHz": 0.123, "highest_NQR_line_MHz": 0.093}, "Se1": {"Vzz_1e21_V_per_m2": 37.9, "asymmetry": 0.11}, "Se2": {"Vzz_1e21_V_per_m2": 37.2, "asymmetry": 0.14}, "Cl": {"Vzz_1e21_V_per_m2": -4.01, "asymmetry": 0.46, "Vzz_axis": "at 60° to its shortest bond (to La)", "isotope": "35Cl", "quadrupole_coupling_size_MHz": 7.92, "highest_NQR_line_MHz": 4.1}}}, "ground_state": {"method": "r²SCAN", "program": "dft", "energy_above_hull_meV_per_atom": 12, "magnetic_order": "none"}, "notes_on_the_results": {"notes": ["By Löwdin's projections, Cl's p orbital along the axis of Vzz holds 1.87 electrons, and the two across it 1.79 each on average. These counts move charge from anions to cations, so they compare only between sites with like neighbours, and to about 0.03 electron. In our tests an imbalance of under 0.2 electron followed the gradient poorly."]}, "run_times": {"this_property": ["r²SCAN single point with electric field gradients (12 atoms, 144 k-points): 25 s on 4 vCPUs (Intel Xeon).", "r²SCAN single point (12 atoms, 144 k-points): 32 s on 4 vCPUs (Intel Xeon).", "Together these used 3.8 vCPU-minutes."]}}